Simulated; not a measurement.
{"formula": "KCu2PdBr8", "space_group": "P-1", "property": "magnetic ground state among collinear orders", "method": {"name": "r²SCAN+U+rVV10 (U = 3 eV on Cu)", "program": "dft", "known_error": "It can choose the wrong order, or give one to a crystal that really has none, and on three antiferromagnets of divalent Cu in our tests, r²SCAN with a U made the strongest coupling 1.3 to 1.9 times the measured one. Its competing phases and elements may have used any of our builds. Put on one zero, their energies agreed within 0.13 meV per atom in nine of ten, but about one magnetic run in fifty ended in another state."}, "notes": ["The moments are spins alone, and a site's is that within a sphere whose radius is about 0.4 of its atom's shortest bond.", "A label such as Br1 counts that element's sites, in the structure's order."], "caution": "Some of these results are doubtful; see the notes after them.", "structure": {"cell": {"a": 5.777, "b": 6.106, "c": 10.353, "alpha": 73.76, "beta": 86.69, "gamma": 86.76}, "sites": [["K", "1a", 0, 0, 0], ["Cu", "2i", 0.4992, 0.4313, 0.6787], ["Pd", "1b", 0, 0, 0.5], ["Br", "2i", 0.2009, 0.7285, 0.6972], ["Br", "2i", 0.2338, 0.9072, 0.3067], ["Br", "2i", 0.2685, 0.3144, 0.5026], ["Br", "2i", 0.4669, 0.2975, 0.9138]], "relaxed_in": "r²SCAN+U+rVV10 (U = 3 eV on Cu)", "starting_structure": "a calculated one from the Alexandria database"}, "values": {"magnetic_order": "antiferromagnetic", "kind_of_order_is_decided_in_this_method": true, "net_moment_μB_per_formula_unit": 0.0, "site_moments_μB": {"Cu": [0.25, -0.25], "Br1": [0.05, -0.05], "Br2": [0.05, -0.05], "Br4": [0.05, -0.05]}, "list_of_orders": [{"order": "the ground state's order (spins opposed in all of the Cu–Cu pairs at 3.62 Å, all at 5.79 Å, none at 6.11 Å, none at 6.79 Å and all at 6.81 Å)", "energy_meV_per_magnetic_atom": -8.3}, {"order": "spins opposed in all of the Cu–Cu pairs at 3.62 Å, none at 5.79 Å, none at 6.11 Å, all at 6.79 Å and all at 6.81 Å", "energy_meV_per_magnetic_atom": -3.6}, {"order": "parallel spins", "energy_meV_per_magnetic_atom": 0}, {"order": "spins opposed in none of the Cu–Cu pairs at 3.62 Å, none at 5.79 Å, none at 6.11 Å, all at 6.79 Å and none at 6.81 Å", "energy_meV_per_magnetic_atom": 1.5}]}, "ground_state": {"method": "r²SCAN+U+rVV10", "program": "dft", "energy_above_hull_meV_per_atom": 100}, "notes_on_the_results": {"notes": ["By their coarse meshes of k-points, the list's energies can be several meV off.", "Spins are opposed in all of the Cu–Cu pairs at 3.56 Å. The spins form (101) layers 1.8 to 3.3 Å apart, two up and two down.", "This is the lowest state found from 11 collinear starts. The list's distances and energies, per Cu, are from rougher runs with fewer k-points, on the structure relaxed from parallel spins. With the two compared states relaxed and with the full k-points, this state lies 17.2 meV per Cu below parallel spins. The list leaves out further states, from +1.7 up.", "The electrons with a U may settle in several states, and this is the lowest that a search found in this cell.", "The crystal comes out as a metal with its U, which suits insulators: a U favours moments, and an order of charges or orbitals that would open a gap can be missed."]}}